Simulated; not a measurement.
{"formula": "Na4BaCu3F12", "space_group": "Im-3", "property": "refractive index and optical absorption", "method": {"name": "r²SCAN by independent particles, moved to HSE06's gap, without excitons, local fields, phonons or spin–orbit coupling", "program": "dft", "known_error": "We have no test on magnets, and in our tests on 54 other crystals with direct gaps over 1.2 eV, it missed the refractive index measured below the gap by 3% on average."}, "notes": ["The onsets share the error of HSE06's gap. In our tests on 44 magnetic insulators of 3d metals, HSE06 missed the measured gap, mostly an edge of absorption, by 0.7 eV on average, and was usually too wide.", "The remaining notes are on the crystal's structure and ground state.", "r²SCAN can choose the wrong magnetic order, or give one to a crystal that really has none."], "caution": "Some of these results are doubtful; see the notes after them.", "structure": {"cell": {"a": 8.019}, "sites": [["Na", "8c", 0.25, 0.25, 0.25], ["Ba", "2a", 0, 0, 0], ["Cu", "6b", 0, 0.5, 0.5], ["F", "24g", 0, 0.1576, 0.3237]], "relaxed_in": "r²SCAN", "starting_structure": "a calculated one from the Alexandria database"}, "values": {"refractive_index_at_long_wavelengths": 1.45, "electronic_permittivity": 2.09, "refractive_index_at_589_nm": 1.45, "abbe_number": 85, "onset_of_direct_absorption_at_1_per_μm_eV": 5.93, "onset_above_band_gap_eV": 0.44, "onset_of_direct_absorption_at_10_per_μm_eV": 7.71, "direct_absorption_at_589_nm_per_μm": 0, "efficiency_of_an_ideal_solar_cell_0.5_μm_thick_by_direct_absorption_percent": 0.0}, "ground_state": {"method": "r²SCAN", "program": "dft", "energy_above_hull_meV_per_atom": 25, "magnetic_order": "ferromagnetic", "kind_of_order_is_decided_in_this_method": false}, "notes_on_the_results": {"notes": ["Every transition is moved up by 3.32 eV, which makes the least direct gap 5.93 eV, as in HSE06. The band gap in HSE06 is 5.49 eV, and without a phonon or the flip of a spin nothing is absorbed between the two.", "The transition across r²SCAN's least direct gap, at Γ, is forbidden or nearly so: its Kane energy 2|p|²/m is under 0.01 eV. No transition at that point up to 3.0 eV higher has a mean Kane energy of 1 eV.", "Up to 13 eV, the mean ε₂, smoothed by 0.1 eV, has peaks of 0.93 at 7.8 eV, 1.4 at 9.0 eV and 0.99 at 11.4 eV.", "The shift exceeds the gap that it corrects, so the strength of the absorption near the edge is uncertain. Where that absorption is strong, the index is uncertain too, even at long wavelengths. In a magnet one shift for all transitions is crude, and those within an ion's own shell, which colour many such crystals, are missing.", "The remaining notes are on the crystal's structure and ground state.", "Another structure of this formula, one from the Materials Project in space group Ia-3, lies 23 meV per atom below the crystal.", "The magnetic order is undecided, since the lowest states are too close to rank with confidence.", "Without a U, the gap in r²SCAN of a compound with moments on an open d shell can be several times too narrow."]}, "run_times": {"this_property": ["HSE06 single point with band energies (20 atoms, 3×3×3 k-mesh, bands at 5 k-points, spin-polarised): 44 s on 16 vCPUs (Intel Xeon).", "r²SCAN single point with independent-particle optics (20 atoms, 6×6×6 k-mesh, 157 bands, k·p interpolation between the k-points, spin-polarised): 41 s on 16 vCPUs (Intel Xeon).", "r²SCAN single point with independent-particle optics (20 atoms, 6×6×6 k-mesh, 1 k-point for the optics, 36 empty bands, spin-polarised): 40 s on 16 vCPUs (Intel Xeon).", "Together these used 33 vCPU-minutes."]}}